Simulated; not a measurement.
{"formula": "La6Ni2Cu", "space_group": "Immm", "property": "orbital make-up of the electronic states", "method": {"name": "r²SCAN, with Löwdin's projections of the states", "program": "our DFT code", "known_error": "In our tests on 61 crystals, our DFT code and VASP agreed within 0.05 eV on a centre and 1 point on a share nine times in ten, but another choice of orbitals often changes a share by 10 to 60% of itself, and typically moves a centre by 0.1 eV, or by 0.3 for an early metal's d and 0.7 for a metal's p."}, "notes": ["Our DFT code projects the states on free atoms' orbitals, made orthogonal by Löwdin's method, and our own script averages over energy, so counts and shares are approximate.", "A shell's centre is the mean energy of the middle 80% of its filled states, over all its element's atoms, and its marks are the means around their 10% and 90% points. Its count includes its share of the bonds, so a formally empty shell has one too.", "Energies are from the Fermi level, and states are counted down to −12 eV, or −17 for La 5d. A shell may have gaps between its marks, so its centre is a mean and needn't be a level. Weight in a distant band can pull a mark far out, and the centre too.", "Densities of states are of both spins, and are converged to about 5%, except beside narrow peaks and in dips. Those at the Fermi level are averaged over about 0.1 eV, so beside a steep edge they take in its tail.", "The rest of the states lies in shells that aren't named, such as most elements' outer s, or in no orbital, as between the atoms. Most metals' empty p shells aren't projected on, so their neighbours' counts and shares take in part of that weight.", "The d shell of La is wide enough to take in part of the neighbours' states, so its weight in the filled states and at the Fermi level can be too high.", "The f shell of La is empty in the free atom, so its count is mixed in from other states, and its weight in the filled states and at the Fermi level depends much on the projection."], "values": {"filled_shells": {"La 5d": {"electrons_per_atom": 2.3, "centre_eV": -1.49, "lower_mark_eV": -3.2, "upper_mark_eV": -0.3}, "La 4f": {"electrons_per_atom": 0.1, "centre_eV": -1.36, "lower_mark_eV": -2.8, "upper_mark_eV": -0.2}, "Ni 3d": {"electrons_per_atom": 8.8, "centre_eV": -2.17, "lower_mark_eV": -2.6, "upper_mark_eV": -1.5}, "Cu 3d": {"electrons_per_atom": 9.7, "centre_eV": -2.93, "lower_mark_eV": -3.4, "upper_mark_eV": -2.5}}, "states_at_the_fermi_level_per_eV_per_atom": 0.91, "mean_states_per_eV_per_atom_in_ranges_from_the_fermi_level": {"−1.5 to 0 eV": 0.91, "−0.3 to 0 eV": 0.84, "0 to 0.3 eV": 0.99, "0 to 1.5 eV": 1.43}, "shares_at_the_fermi_level_percent": {"La 5d": 69, "La 4f": 7, "Ni 3d": 6, "Cu 3d": 1, "the rest": 16}, "states_at_the_fermi_level_per_eV_per_atom_of_its_element": {"La 5d": 0.94, "La 4f": 0.1, "Ni 3d": 0.26, "Cu 3d": 0.085}}, "structure": {"cell": {"a": 9.362, "b": 10.254, "c": 10.492}, "sites": [["La", "8l", 0, 0.2993, 0.2071], ["La", "8m", 0.2066, 0, 0.1667], ["La", "8n", 0.3021, 0.3283, 0], ["Ni", "4g", 0, 0.1358, 0], ["Ni", "4i", 0, 0, 0.3637], ["Cu", "2b", 0, 0.5, 0.5], ["Cu", "2d", 0.5, 0, 0.5]], "relaxed_in": "r²SCAN", "starting_structure": "a calculated one from the Alexandria database"}, "ground_state": {"method": "r²SCAN", "program": "our DFT code", "energy_above_hull_meV_per_atom": 29, "magnetic_order": "none"}, "notes_on_the_results": {"notes": ["Within 1.5 eV of the Fermi level the density of states, per eV and atom and averaged over about 0.1 eV, is highest (1.87) at the upper end of that range. Within 1.5 eV of the Fermi level it is lowest (0.77) at −0.10 eV."]}, "run_times": {"this_property": ["Our DFT code, r²SCAN single point with density of states (18 atoms, 5×5×5 k-mesh, 10×10×10 k-mesh for the density of states): 2.4 min on 16 vCPUs (Intel Xeon)."]}}